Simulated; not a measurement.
{"material": "amorphous Mg₀.₈B₀.₂O₁.₁ on GaN", "family": "amorphous insulators on GaN and silicon carbide", "design": {"channel": "GaN", "host": "Mg", "guest": "B", "share": 0.2, "nitrogen": 0}, "what": "one periodic stack of amorphous Mg₀.₈B₀.₂O₁.₁ and GaN(0001), with two interfaces", "formula": "Ga120Mg56B14H18N120O86", "method": "Quenched from the melt with the learned potential PET-MAD, and partly relaxed in r²SCAN with the channel's inner planes held. The barriers use this stack's line-up, HSE06 edges for the channel, and dielectric-dependent PBE0 edges for the vibrating glass. The channel is two mirrored halves, whose backs are capped with hydrogen and face each other across a gap.", "check_against_measurements": {"summary": "Barriers for holes were compared with 18 photoemission values from three groups, mostly of simple oxides on GaN. A change of insulator within one group's values was 0.63 eV off, against 1.03 eV for predicting no change, but among the metal oxides alone it was hardly better than predicting no change. Barriers for electrons failed the same check (1.6 eV off, no better than no change), and oxynitrides, the interface's own dipole and the other properties are unchecked.", "properties": {"barrier for holes": {"bar": "missed, with an error in a change of 0.63 eV, where 0.5 was allowed and predicting no change gives 1.03", "least_change_taken_as_resolved": "0.65 eV"}}, "failed": {"barrier for electrons": "an error in a change of 1.63 eV, against a bar of 0.50 and 1.60 for predicting no change"}}, "known_limit": "Against 12 measured cases on GaN and SiC, ten of this method's conduction edges were within about 0.8 eV, as often high as low. MgO's was about 3 eV too low, and that of an oxide of Al and Ti 1.5 eV too high. So a change in the barrier for electrons between insulators was no better than predicting none.", "caveats": ["By our own rule, a cell is partly crystallised if its cations' strongest Bragg peak is over half a perfect crystal's. Glassy ones have 0.15 to 0.4 of it, and some lie between.", "The hybrid's gaps of these glasses can miss those of real films by about 2 eV either way. Silica's is 9.9 eV against a measured 8.9 (Afanas'ev and Stesmans, 2000), and MgO's barriers on GaN are 2.3 eV for holes and 0.1 for electrons, against a measured 1.2 and 2.8 (Supardan and colleagues, 2019)."], "why_null": "On GaN, this method put the conduction edge about 3 eV too low for MgO, and 1.5 eV too high for an oxide of Al and Ti, so it gives no barrier for electrons for insulators like those.", "against_photoemission": "This very pair wasn't compared. In the check's MgO on GaN, the insulator's conduction edge over the channel's valence edge is 2.91 eV below one group's measured value, and the barrier for holes is 1.12 eV above one group's measured value. This design may miss by another amount.", "quench_ps": 13.8, "partly_crystallised": false, "strongest_bragg_peak_of_the_cations": 0.189, "barriers_ev": {"electrons": null, "holes": 1.072}, "r2scan_gap_at_one_k_point_ev": 1.884, "largest_force_left_ev_angstrom": 0.238, "structure_from_learned_potential": {"lattice_angstrom": [[9.567, 5.524, 0.0], [-9.567, 5.524, 0.0], [0.0, 0.0, 47.889]], "sites_fractional": [["Ga", 0.0004, 0.5007, 0.5862], ["Ga", 0.1703, 0.8371, 0.5864], ["Ga", 0.9978, 0.0035, 0.5848], ["Ga", 0.1682, 0.3356, 0.5879], ["Ga", 0.3326, 0.6678, 0.5838], ["Ga", 0.335, 0.1708, 0.586], ["Ga", 0.5017, 0.5039, 0.5861], ["Ga", 0.6635, 0.8334, 0.5845], ["Ga", 0.4998, 0.9997, 0.5836], ["Ga", 0.6687, 0.3355, 0.5852], ["Ga", 0.8385, 0.6719, 0.5863], ["Ga", 0.8353, 0.1655, 0.5833], ["N", 0.1666, 0.6688, 0.5725], ["N", 0.335, 0.0034, 0.5724], ["N", 0.1665, 0.1694, 0.5729], ["N", 0.3331, 0.5011, 0.5728], ["N", 0.4984, 0.8329, 0.5705], ["N", 0.5017, 0.3371, 0.5723], ["N", 0.6698, 0.6696, 0.5728], ["N", 0.83, 0.997, 0.5713], ["N", 0.6679, 0.1666, 0.5722], ["N", 0.8356, 0.5037, 0.5725], ["N", 0.0044, 0.8392, 0.5729], ["N", 0.0022, 0.3346, 0.5726], ["Ga", 0.1663, 0.667, 0.5316], ["Ga", 0.333, 0.0004, 0.5315], ["Ga", 0.1669, 0.1675, 0.5319], ["Ga", 0.3331, 0.4995, 0.5318], ["Ga", 0.4999, 0.8331, 0.5304], ["Ga", 0.5002, 0.3338, 0.5317], ["Ga", 0.6672, 0.6666, 0.5318], ["Ga", 0.8328, 0.9991, 0.5308], ["Ga", 0.6668, 0.1669, 0.5312], ["Ga", 0.8338, 0.5007, 0.5318], ["Ga", 0.0006, 0.8339, 0.5319], ["Ga", 0.0014, 0.3343, 0.5317], ["N", 0.0, 0.5, 0.5183], ["N", 0.1667, 0.8333, 0.5183], ["N", 0.0, 0.0, 0.5183], ["N", 0.1667, 0.3333, 0.5183], ["N", 0.3333, 0.6667, 0.5183], ["N", 0.3333, 0.1667, 0.5183], ["N", 0.5, 0.5, 0.5183], ["N", 0.6667, 0.8333, 0.5183], ["N", 0.5, 0.0, 0.5183], ["N", 0.6667, 0.3333, 0.5183], ["N", 0.8333, 0.6667, 0.5183], ["N", 0.8333, 0.1667, 0.5183], ["Ga", 0.0, 0.5, 0.4774], ["Ga", 0.1667, 0.8333, 0.4774], ["Ga", 0.0, 0.0, 0.4774], ["Ga", 0.1667, 0.3333, 0.4774], ["Ga", 0.3333, 0.6667, 0.4774], ["Ga", 0.3333, 0.1667, 0.4774], ["Ga", 0.5, 0.5, 0.4774], ["Ga", 0.6667, 0.8333, 0.4774], ["Ga", 0.5, 0.0, 0.4774], ["Ga", 0.6667, 0.3333, 0.4774], ["Ga", 0.8333, 0.6667, 0.4774], ["Ga", 0.8333, 0.1667, 0.4774], ["N", 0.1667, 0.6667, 0.4641], ["N", 0.3333, 1.0, 0.4641], ["N", 0.1667, 0.1667, 0.4641], ["N", 0.3333, 0.5, 0.4641], ["N", 0.5, 0.8333, 0.4641], ["N", 0.5, 0.3333, 0.4641], ["N", 0.6667, 0.6667, 0.4641], ["N", 0.8333, 1.0, 0.4641], ["N", 0.6667, 0.1667, 0.4641], ["N", 0.8333, 0.5, 0.4641], ["N", 0.0, 0.8333, 0.4641], ["N", 1.0, 0.3333, 0.4641], ["Ga", 0.1667, 0.6667, 0.4232], ["Ga", 0.3333, 1.0, 0.4232], ["Ga", 0.1667, 0.1667, 0.4232], ["Ga", 0.3333, 0.5, 0.4232], ["Ga", 0.5, 0.8333, 0.4232], ["Ga", 0.5, 0.3333, 0.4232], ["Ga", 0.6667, 0.6667, 0.4232], ["Ga", 0.8333, 1.0, 0.4232], ["Ga", 0.6667, 0.1667, 0.4232], ["Ga", 0.8333, 0.5, 0.4232], ["Ga", 0.0, 0.8333, 0.4232], ["Ga", 1.0, 0.3333, 0.4232], ["N", 0.0, 0.5, 0.4098], ["N", 0.1667, 0.8333, 0.4098], ["N", 0.0, 0.0, 0.4098], ["N", 0.1667, 0.3333, 0.4098], ["N", 0.3333, 0.6667, 0.4098], ["N", 0.3333, 0.1667, 0.4098], ["N", 0.5, 0.5, 0.4098], ["N", 0.6667, 0.8333, 0.4098], ["N", 0.5, 0.0, 0.4098], ["N", 0.6667, 0.3333, 0.4098], ["N", 0.8333, 0.6667, 0.4098], ["N", 0.8333, 0.1667, 0.4098], ["Ga", 0.0, 0.5, 0.369], ["Ga", 0.1667, 0.8333, 0.369], ["Ga", 0.0, 0.0, 0.369], ["Ga", 0.1667, 0.3333, 0.369], ["Ga", 0.3333, 0.6667, 0.369], ["Ga", 0.3333, 0.1667, 0.369], ["Ga", 0.5, 0.5, 0.369], ["Ga", 0.6667, 0.8333, 0.369], ["Ga", 0.5, 0.0, 0.369], ["Ga", 0.6667, 0.3333, 0.369], ["Ga", 0.8333, 0.6667, 0.369], ["Ga", 0.8333, 0.1667, 0.369], ["N", 0.1667, 0.6667, 0.3556], ["N", 0.3333, 1.0, 0.3556], ["N", 0.1667, 0.1667, 0.3556], ["N", 0.3333, 0.5, 0.3556], ["N", 0.5, 0.8333, 0.3556], ["N", 0.5, 0.3333, 0.3556], ["N", 0.6667, 0.6667, 0.3556], ["N", 0.8333, 1.0, 0.3556], ["N", 0.6667, 0.1667, 0.3556], ["N", 0.8333, 0.5, 0.3556], ["N", 0.0, 0.8333, 0.3556], ["N", 1.0, 0.3333, 0.3556], ["H", 0.3333, 1.0, 0.3343], ["H", 0.1667, 0.1667, 0.3343], ["H", 0.3333, 0.5, 0.3343], ["H", 0.5, 0.8333, 0.3343], ["H", 0.6667, 0.6667, 0.3343], ["H", 0.6667, 0.1667, 0.3343], ["H", 0.8333, 0.5, 0.3343], ["H", 0.0, 0.8333, 0.3343], ["H", 1.0, 0.3333, 0.3343], ["Ga", 0.9993, 0.5066, 0.0006], ["Ga", 0.1693, 0.8355, 0.9982], ["Ga", 0.0046, 0.9994, 0.9987], ["Ga", 0.1699, 0.3334, 0.0024], ["Ga", 0.3368, 0.6669, 0.0014], ["Ga", 0.3367, 0.1668, 0.0016], ["Ga", 0.5017, 0.4951, 0.0024], ["Ga", 0.671, 0.8343, 0.0009], ["Ga", 0.5038, 0.9976, 0.9988], ["Ga", 0.6705, 0.3302, 0.9993], ["Ga", 0.8391, 0.6642, 0.9992], ["Ga", 0.8369, 0.1665, 0.0022], ["N", 0.1694, 0.6691, 0.0131], ["N", 0.3376, 0.0012, 0.0129], ["N", 0.1685, 0.166, 0.0137], ["N", 0.3361, 0.4991, 0.0145], ["N", 0.5036, 0.8325, 0.0139], ["N", 0.5037, 0.3309, 0.014], ["N", 0.6701, 0.6639, 0.0122], ["N", 0.8388, 0.9983, 0.014], ["N", 0.6677, 0.1633, 0.0141], ["N", 0.8322, 0.4986, 0.0142], ["N", 0.0019, 0.8325, 0.0129], ["N", 0.0061, 0.3405, 0.013], ["Ga", 0.1669, 0.6675, 0.054], ["Ga", 0.3341, 0.9996, 0.0539], ["Ga", 0.1663, 0.1657, 0.0546], ["Ga", 0.3337, 0.5003, 0.055], ["Ga", 0.5008, 0.8341, 0.0544], ["Ga", 0.501, 0.3326, 0.0547], ["Ga", 0.668, 0.6667, 0.054], ["Ga", 0.8344, 0.9995, 0.0544], ["Ga", 0.666, 0.1659, 0.0543], ["Ga", 0.8327, 0.4998, 0.0544], ["Ga", 0.0005, 0.8333, 0.0537], ["Ga", 0.0008, 0.3349, 0.0544], ["N", 0.0, 0.5, 0.0676], ["N", 0.1667, 0.8333, 0.0676], ["N", 0.0, 0.0, 0.0676], ["N", 0.1667, 0.3333, 0.0676], ["N", 0.3333, 0.6667, 0.0676], ["N", 0.3333, 0.1667, 0.0676], ["N", 0.5, 0.5, 0.0676], ["N", 0.6667, 0.8333, 0.0676], ["N", 0.5, 0.0, 0.0676], ["N", 0.6667, 0.3333, 0.0676], ["N", 0.8333, 0.6667, 0.0676], ["N", 0.8333, 0.1667, 0.0676], ["Ga", 0.0, 0.5, 0.1085], ["Ga", 0.1667, 0.8333, 0.1085], ["Ga", 0.0, 0.0, 0.1085], ["Ga", 0.1667, 0.3333, 0.1085], ["Ga", 0.3333, 0.6667, 0.1085], ["Ga", 0.3333, 0.1667, 0.1085], ["Ga", 0.5, 0.5, 0.1085], ["Ga", 0.6667, 0.8333, 0.1085], ["Ga", 0.5, 0.0, 0.1085], ["Ga", 0.6667, 0.3333, 0.1085], ["Ga", 0.8333, 0.6667, 0.1085], ["Ga", 0.8333, 0.1667, 0.1085], ["N", 0.1667, 0.6667, 0.1218], ["N", 0.3333, 1.0, 0.1218], ["N", 0.1667, 0.1667, 0.1218], ["N", 0.3333, 0.5, 0.1218], ["N", 0.5, 0.8333, 0.1218], ["N", 0.5, 0.3333, 0.1218], ["N", 0.6667, 0.6667, 0.1218], ["N", 0.8333, 1.0, 0.1218], ["N", 0.6667, 0.1667, 0.1218], ["N", 0.8333, 0.5, 0.1218], ["N", 0.0, 0.8333, 0.1218], ["N", 1.0, 0.3333, 0.1218], ["Ga", 0.1667, 0.6667, 0.1627], ["Ga", 0.3333, 1.0, 0.1627], ["Ga", 0.1667, 0.1667, 0.1627], ["Ga", 0.3333, 0.5, 0.1627], ["Ga", 0.5, 0.8333, 0.1627], ["Ga", 0.5, 0.3333, 0.1627], ["Ga", 0.6667, 0.6667, 0.1627], ["Ga", 0.8333, 1.0, 0.1627], ["Ga", 0.6667, 0.1667, 0.1627], ["Ga", 0.8333, 0.5, 0.1627], ["Ga", 0.0, 0.8333, 0.1627], ["Ga", 1.0, 0.3333, 0.1627], ["N", 0.0, 0.5, 0.1761], ["N", 0.1667, 0.8333, 0.1761], ["N", 0.0, 0.0, 0.1761], ["N", 0.1667, 0.3333, 0.1761], ["N", 0.3333, 0.6667, 0.1761], ["N", 0.3333, 0.1667, 0.1761], ["N", 0.5, 0.5, 0.1761], ["N", 0.6667, 0.8333, 0.1761], ["N", 0.5, 0.0, 0.1761], ["N", 0.6667, 0.3333, 0.1761], ["N", 0.8333, 0.6667, 0.1761], ["N", 0.8333, 0.1667, 0.1761], ["Ga", 0.0, 0.5, 0.2169], ["Ga", 0.1667, 0.8333, 0.2169], ["Ga", 0.0, 0.0, 0.2169], ["Ga", 0.1667, 0.3333, 0.2169], ["Ga", 0.3333, 0.6667, 0.2169], ["Ga", 0.3333, 0.1667, 0.2169], ["Ga", 0.5, 0.5, 0.2169], ["Ga", 0.6667, 0.8333, 0.2169], ["Ga", 0.5, 0.0, 0.2169], ["Ga", 0.6667, 0.3333, 0.2169], ["Ga", 0.8333, 0.6667, 0.2169], ["Ga", 0.8333, 0.1667, 0.2169], ["N", 0.1667, 0.6667, 0.2303], ["N", 0.3333, 1.0, 0.2303], ["N", 0.1667, 0.1667, 0.2303], ["N", 0.3333, 0.5, 0.2303], ["N", 0.5, 0.8333, 0.2303], ["N", 0.5, 0.3333, 0.2303], ["N", 0.6667, 0.6667, 0.2303], ["N", 0.8333, 1.0, 0.2303], ["N", 0.6667, 0.1667, 0.2303], ["N", 0.8333, 0.5, 0.2303], ["N", 0.0, 0.8333, 0.2303], ["N", 1.0, 0.3333, 0.2303], ["H", 0.3333, 1.0, 0.2516], ["H", 0.1667, 0.1667, 0.2516], ["H", 0.3333, 0.5, 0.2516], ["H", 0.5, 0.8333, 0.2516], ["H", 0.6667, 0.6667, 0.2516], ["H", 0.6667, 0.1667, 0.2516], ["H", 0.8333, 0.5, 0.2516], ["H", 0.0, 0.8333, 0.2516], ["H", 1.0, 0.3333, 0.2516], ["B", 0.4918, 0.8296, 0.6244], ["O", 0.0405, 0.4973, 0.8624], ["Mg", 0.5332, 0.4986, 0.6924], ["Mg", 0.0312, 0.6508, 0.8437], ["O", 0.3283, 0.0737, 0.79], ["B", 0.911, 0.5858, 0.9464], ["O", 0.6479, 0.0375, 0.6718], ["O", 0.9939, 0.4775, 0.7571], ["O", 0.6116, 0.8195, 0.6232], ["Mg", 0.7704, 0.3333, 0.7612], ["O", 0.2074, 0.3318, 0.9609], ["Mg", 0.5606, 0.0012, 0.8481], ["Mg", 0.8405, 0.3172, 0.9424], ["O", 0.8985, 0.556, 0.9182], ["B", 0.7641, 0.7493, 0.703], ["O", 0.0146, 0.7804, 0.8703], ["O", 0.6643, 0.1508, 0.7785], ["O", 0.0132, 0.6791, 0.6683], ["O", 0.1023, 0.7798, 0.7138], ["O", 0.2418, 0.5945, 0.7174], ["O", 0.0208, 0.0057, 0.96], ["O", 0.6985, 0.9543, 0.721], ["O", 0.0272, 0.2591, 0.7127], ["Mg", 0.7273, 0.3777, 0.6978], ["O", 0.6299, 0.5709, 0.8764], ["B", 0.7423, 0.9496, 0.8552], ["O", 0.5375, 0.672, 0.9087], ["O", 0.8845, 0.0228, 0.8615], ["B", 0.4145, 0.0705, 0.8963], ["O", 0.7549, 0.5023, 0.7691], ["Mg", 0.3066, 0.1681, 0.7564], ["O", 0.9977, 0.2979, 0.8237], ["Mg", 0.3969, 0.2045, 0.6958], ["O", 0.8547, 0.169, 0.9651], ["O", 0.8916, 0.831, 0.7136], ["Mg", 0.0028, 0.1749, 0.9408], ["Mg", 0.7031, 0.1893, 0.644], ["O", 0.4428, 0.8839, 0.8176], ["B", 0.3361, 0.3332, 0.9602], ["Mg", 0.8331, 0.6214, 0.882], ["B", 0.0098, 0.6741, 0.6972], ["O", 0.5112, 0.6995, 0.768], ["O", 0.3601, 0.705, 0.6243], ["Mg", 0.335, 0.68, 0.7547], ["Mg", 0.3166, 0.0123, 0.6451], ["Mg", 0.786, 0.1147, 0.8908], ["Mg", 0.02, 0.3595, 0.6495], ["O", 0.7859, 0.2617, 0.7242], ["B", 0.9236, 0.0985, 0.6362], ["Mg", 0.8228, 0.1391, 0.6966], ["Mg", 0.6327, 0.7972, 0.8012], ["O", 0.7085, 0.1982, 0.8578], ["Mg", 0.5086, 0.6558, 0.9482], ["O", 0.9676, 0.1504, 0.662], ["Mg", 0.7466, 0.0739, 0.7542], ["O", 0.4239, 0.6208, 0.6843], ["Mg", 0.9908, 0.9722, 0.7742], ["Mg", 0.8742, 0.3565, 0.8415], ["Mg", 0.4716, 0.0162, 0.7848], ["O", 0.4076, 0.3612, 0.7687], ["O", 0.3665, 0.3364, 0.6708], ["O", 0.6799, 0.3235, 0.962], ["O", 0.861, 0.6655, 0.9595], ["Mg", 0.7405, 0.5585, 0.8076], ["Mg", 0.3419, 0.4933, 0.6477], ["B", 0.056, 0.2183, 0.737], ["Mg", 0.1866, 0.1867, 0.6507], ["O", 0.6727, 0.3265, 0.6232], ["Mg", 0.198, 0.8653, 0.7875], ["Mg", 0.5859, 0.4639, 0.7487], ["O", 0.3007, 0.4024, 0.8201], ["O", 0.4952, 0.9579, 0.6226], ["O", 0.5069, 0.9843, 0.9604], ["Mg", 0.0944, 0.9682, 0.709], ["B", 0.0832, 0.4345, 0.7648], ["O", 0.6594, 0.6465, 0.721], ["O", 0.8486, 0.3398, 0.6692], ["O", 0.1779, 0.8403, 0.6251], ["Mg", 0.5142, 0.3464, 0.6415], ["Mg", 0.9485, 0.9454, 0.8898], ["O", 0.3357, 0.2069, 0.961], ["B", 0.2858, 0.5827, 0.6918], ["O", 0.1564, 0.0621, 0.8985], ["O", 0.7966, 0.9365, 0.7751], ["Mg", 0.5827, 0.8392, 0.6892], ["O", 0.3334, 0.6753, 0.8463], ["Mg", 0.9403, 0.6484, 0.7499], ["Mg", 0.6974, 0.0105, 0.9441], ["Mg", 0.842, 0.8498, 0.9423], ["Mg", 0.196, 0.9166, 0.881], ["O", 0.0094, 0.5059, 0.6243], ["O", 0.3341, 0.8537, 0.76], ["O", 0.8445, 0.149, 0.6223], ["O", 0.2418, 0.6504, 0.9133], ["O", 0.4225, 0.8992, 0.6902], ["O", 0.011, 0.8071, 0.7753], ["Mg", 0.6841, 0.8051, 0.7454], ["O", 0.5958, 0.6069, 0.8144], ["O", 0.4906, 0.1262, 0.6698], ["Mg", 0.1369, 0.3059, 0.7976], ["B", 0.324, 0.7685, 0.8285], ["O", 0.1596, 0.0103, 0.6684], ["Mg", 0.9863, 0.4197, 0.7147], ["O", 0.9744, 0.0176, 0.6238], ["Mg", 0.9219, 0.094, 0.822], ["O", 0.0931, 0.1124, 0.8043], ["Mg", 0.1923, 0.0159, 0.9403], ["O", 0.2109, 0.5069, 0.7763], ["O", 0.6964, 0.1563, 0.92], ["O", 0.7152, 0.9483, 0.8275], ["Mg", 0.3689, 0.6354, 0.8862], ["Mg", 0.4683, 0.4816, 0.8471], ["O", 0.0894, 0.1157, 0.7414], ["B", 0.647, 0.6658, 0.8966], ["O", 0.3058, 0.4354, 0.8771], ["Mg", 0.3196, 0.8156, 0.9414], ["O", 0.5051, 0.5124, 0.6245], ["Mg", 0.4206, 0.5184, 0.7895], ["O", 0.1898, 0.5279, 0.6693], ["O", 0.9788, 0.5243, 0.9616], ["O", 0.6427, 0.922, 0.8745], ["O", 0.9101, 0.5541, 0.7106], ["O", 0.2932, 0.0646, 0.723], ["O", 0.4775, 0.2103, 0.9028], ["Mg", 0.5701, 0.2559, 0.8647], ["Mg", 0.3042, 0.2559, 0.8826], ["O", 0.6735, 0.8259, 0.962], ["O", 0.6729, 0.4898, 0.666], ["Mg", 0.68, 0.6567, 0.6435], ["Mg", 0.18, 0.4477, 0.8468], ["Mg", 0.1637, 0.6682, 0.644], ["O", 0.4094, 0.0248, 0.8694], ["O", 0.1866, 0.8562, 0.9608], ["O", 0.7866, 0.7514, 0.9053], ["O", 0.3413, 0.176, 0.6241], ["O", 0.5542, 0.356, 0.7153], ["O", 0.8261, 0.516, 0.8389], ["O", 0.1739, 0.3418, 0.6265], ["O", 0.7167, 0.7674, 0.6773], ["Mg", 0.8423, 0.505, 0.6457], ["B", 0.5193, 0.022, 0.6784], ["Mg", 0.0176, 0.8433, 0.6464], ["O", 0.4237, 0.2803, 0.8489], ["Mg", 0.0467, 0.5184, 0.9013], ["Mg", 0.3021, 0.8927, 0.7221], ["O", 0.3419, 0.657, 0.963], ["O", 0.0381, 0.2848, 0.7615], ["O", 0.8511, 0.6891, 0.6247], ["O", 0.1963, 0.7544, 0.8208], ["Mg", 0.3085, 0.2109, 0.8143], ["O", 0.3332, 0.9726, 0.916], ["Mg", 0.188, 0.4988, 0.942], ["O", 0.0202, 0.3532, 0.9232], ["O", 0.4575, 0.4615, 0.9625], ["O", 0.8614, 0.019, 0.9186], ["Mg", 0.5483, 0.1682, 0.9395]]}, "structure_after_r2scan": {"lattice_angstrom": [[9.567, 5.524, 0.0], [-9.567, 5.524, 0.0], [0.0, 0.0, 47.889]], "sites_fractional": [["Ga", 0.9974, 0.4981, 0.5864], ["Ga", 0.1664, 0.8347, 0.5875], ["Ga", 0.9959, 0.0016, 0.5852], ["Ga", 0.1655, 0.3333, 0.5878], ["Ga", 0.3303, 0.6667, 0.5843], ["Ga", 0.3328, 0.1688, 0.5858], ["Ga", 0.4981, 0.5012, 0.5861], ["Ga", 0.6611, 0.8325, 0.5844], ["Ga", 0.4973, 0.9985, 0.5835], ["Ga", 0.6661, 0.3335, 0.5854], ["Ga", 0.8372, 0.6702, 0.587], ["Ga", 0.8328, 0.1635, 0.5835], ["N", 0.1642, 0.6672, 0.5729], ["N", 0.3317, 0.0006, 0.5725], ["N", 0.1645, 0.1677, 0.5728], ["N", 0.3306, 0.5001, 0.5729], ["N", 0.4957, 0.8315, 0.5704], ["N", 0.4996, 0.3355, 0.5723], ["N", 0.6676, 0.668, 0.5731], ["N", 0.8284, 0.9956, 0.5713], ["N", 0.6659, 0.1652, 0.5721], ["N", 0.8332, 0.5019, 0.5726], ["N", 0.0019, 0.8374, 0.5731], ["N", 0.9997, 0.3326, 0.5725], ["Ga", 0.1661, 0.667, 0.532], ["Ga", 0.3324, 0.9999, 0.5318], ["Ga", 0.1666, 0.1673, 0.5321], ["Ga", 0.3328, 0.4995, 0.532], ["Ga", 0.4995, 0.8329, 0.5306], ["Ga", 0.5, 0.3337, 0.5318], ["Ga", 0.6672, 0.6665, 0.5321], ["Ga", 0.8328, 0.999, 0.531], ["Ga", 0.6666, 0.1668, 0.5313], ["Ga", 0.8336, 0.5007, 0.5321], ["Ga", 0.0004, 0.8337, 0.5322], ["Ga", 0.0011, 0.3341, 0.5319], ["N", 0.0, 0.5, 0.5183], ["N", 0.1667, 0.8333, 0.5183], ["N", 0.0, 0.0, 0.5183], ["N", 0.1667, 0.3333, 0.5183], ["N", 0.3333, 0.6667, 0.5183], ["N", 0.3333, 0.1667, 0.5183], ["N", 0.5, 0.5, 0.5183], ["N", 0.6667, 0.8333, 0.5183], ["N", 0.5, 0.0, 0.5183], ["N", 0.6667, 0.3333, 0.5183], ["N", 0.8333, 0.6667, 0.5183], ["N", 0.8333, 0.1667, 0.5183], ["Ga", 0.0, 0.5, 0.4774], ["Ga", 0.1667, 0.8333, 0.4774], ["Ga", 0.0, 0.0, 0.4774], ["Ga", 0.1667, 0.3333, 0.4774], ["Ga", 0.3333, 0.6667, 0.4774], ["Ga", 0.3333, 0.1667, 0.4774], ["Ga", 0.5, 0.5, 0.4774], ["Ga", 0.6667, 0.8333, 0.4774], ["Ga", 0.5, 0.0, 0.4774], ["Ga", 0.6667, 0.3333, 0.4774], ["Ga", 0.8333, 0.6667, 0.4774], ["Ga", 0.8333, 0.1667, 0.4774], ["N", 0.1667, 0.6667, 0.4641], ["N", 0.3333, 1.0, 0.4641], ["N", 0.1667, 0.1667, 0.4641], ["N", 0.3333, 0.5, 0.4641], ["N", 0.5, 0.8333, 0.4641], ["N", 0.5, 0.3333, 0.4641], ["N", 0.6667, 0.6667, 0.4641], ["N", 0.8333, 1.0, 0.4641], ["N", 0.6667, 0.1667, 0.4641], ["N", 0.8333, 0.5, 0.4641], ["N", 0.0, 0.8333, 0.4641], ["N", 1.0, 0.3333, 0.4641], ["Ga", 0.1667, 0.6667, 0.4232], ["Ga", 0.3333, 1.0, 0.4232], ["Ga", 0.1667, 0.1667, 0.4232], ["Ga", 0.3333, 0.5, 0.4232], ["Ga", 0.5, 0.8333, 0.4232], ["Ga", 0.5, 0.3333, 0.4232], ["Ga", 0.6667, 0.6667, 0.4232], ["Ga", 0.8333, 1.0, 0.4232], ["Ga", 0.6667, 0.1667, 0.4232], ["Ga", 0.8333, 0.5, 0.4232], ["Ga", 0.0, 0.8333, 0.4232], ["Ga", 1.0, 0.3333, 0.4232], ["N", 0.0, 0.5, 0.4098], ["N", 0.1667, 0.8333, 0.4098], ["N", 0.0, 0.0, 0.4098], ["N", 0.1667, 0.3333, 0.4098], ["N", 0.3333, 0.6667, 0.4098], ["N", 0.3333, 0.1667, 0.4098], ["N", 0.5, 0.5, 0.4098], ["N", 0.6667, 0.8333, 0.4098], ["N", 0.5, 0.0, 0.4098], ["N", 0.6667, 0.3333, 0.4098], ["N", 0.8333, 0.6667, 0.4098], ["N", 0.8333, 0.1667, 0.4098], ["Ga", 0.0, 0.5, 0.369], ["Ga", 0.1667, 0.8333, 0.369], ["Ga", 0.0, 0.0, 0.369], ["Ga", 0.1667, 0.3333, 0.369], ["Ga", 0.3333, 0.6667, 0.369], ["Ga", 0.3333, 0.1667, 0.369], ["Ga", 0.5, 0.5, 0.369], ["Ga", 0.6667, 0.8333, 0.369], ["Ga", 0.5, 0.0, 0.369], ["Ga", 0.6667, 0.3333, 0.369], ["Ga", 0.8333, 0.6667, 0.369], ["Ga", 0.8333, 0.1667, 0.369], ["N", 0.1667, 0.6667, 0.3556], ["N", 0.3333, 1.0, 0.3556], ["N", 0.1667, 0.1667, 0.3556], ["N", 0.3333, 0.5, 0.3556], ["N", 0.5, 0.8333, 0.3556], ["N", 0.5, 0.3333, 0.3556], ["N", 0.6667, 0.6667, 0.3556], ["N", 0.8333, 1.0, 0.3556], ["N", 0.6667, 0.1667, 0.3556], ["N", 0.8333, 0.5, 0.3556], ["N", 0.0, 0.8333, 0.3556], ["N", 1.0, 0.3333, 0.3556], ["H", 0.3333, 1.0, 0.3343], ["H", 0.1667, 0.1667, 0.3343], ["H", 0.3333, 0.5, 0.3343], ["H", 0.5, 0.8333, 0.3343], ["H", 0.6667, 0.6667, 0.3343], ["H", 0.6667, 0.1667, 0.3343], ["H", 0.8333, 0.5, 0.3343], ["H", 0.0, 0.8333, 0.3343], ["H", 1.0, 0.3333, 0.3343], ["Ga", 0.998, 0.5072, 0.0006], ["Ga", 0.1681, 0.8362, 0.9981], ["Ga", 0.0034, 0.9999, 0.9985], ["Ga", 0.1688, 0.3341, 0.0023], ["Ga", 0.3353, 0.6679, 0.0014], ["Ga", 0.3355, 0.1677, 0.0013], ["Ga", 0.5007, 0.496, 0.0022], ["Ga", 0.6695, 0.8349, 0.0008], ["Ga", 0.5029, 0.9983, 0.9985], ["Ga", 0.669, 0.3304, 0.999], ["Ga", 0.8382, 0.6647, 0.999], ["Ga", 0.8354, 0.167, 0.002], ["N", 0.1682, 0.6699, 0.0132], ["N", 0.3369, 0.0024, 0.0127], ["N", 0.1676, 0.1667, 0.0137], ["N", 0.3354, 0.4999, 0.0145], ["N", 0.5026, 0.8334, 0.014], ["N", 0.5025, 0.3318, 0.0138], ["N", 0.6692, 0.6644, 0.0122], ["N", 0.8378, 0.999, 0.0138], ["N", 0.6668, 0.164, 0.014], ["N", 0.8309, 0.4989, 0.0141], ["N", 0.0009, 0.8331, 0.0129], ["N", 0.0051, 0.341, 0.013], ["Ga", 0.1667, 0.6677, 0.0539], ["Ga", 0.3341, 0.9999, 0.0537], ["Ga", 0.1662, 0.1657, 0.0545], ["Ga", 0.3336, 0.5005, 0.0549], ["Ga", 0.5007, 0.8343, 0.0543], ["Ga", 0.5009, 0.3327, 0.0545], ["Ga", 0.6679, 0.6668, 0.0539], ["Ga", 0.8344, 0.9996, 0.0542], ["Ga", 0.6657, 0.166, 0.0541], ["Ga", 0.8324, 0.4998, 0.0543], ["Ga", 0.0003, 0.8334, 0.0536], ["Ga", 0.0006, 0.3349, 0.0543], ["N", 0.0, 0.5, 0.0676], ["N", 0.1667, 0.8333, 0.0676], ["N", 0.0, 0.0, 0.0676], ["N", 0.1667, 0.3333, 0.0676], ["N", 0.3333, 0.6667, 0.0676], ["N", 0.3333, 0.1667, 0.0676], ["N", 0.5, 0.5, 0.0676], ["N", 0.6667, 0.8333, 0.0676], ["N", 0.5, 0.0, 0.0676], ["N", 0.6667, 0.3333, 0.0676], ["N", 0.8333, 0.6667, 0.0676], ["N", 0.8333, 0.1667, 0.0676], ["Ga", 0.0, 0.5, 0.1085], ["Ga", 0.1667, 0.8333, 0.1085], ["Ga", 0.0, 0.0, 0.1085], ["Ga", 0.1667, 0.3333, 0.1085], ["Ga", 0.3333, 0.6667, 0.1085], ["Ga", 0.3333, 0.1667, 0.1085], ["Ga", 0.5, 0.5, 0.1085], ["Ga", 0.6667, 0.8333, 0.1085], ["Ga", 0.5, 0.0, 0.1085], ["Ga", 0.6667, 0.3333, 0.1085], ["Ga", 0.8333, 0.6667, 0.1085], ["Ga", 0.8333, 0.1667, 0.1085], ["N", 0.1667, 0.6667, 0.1218], ["N", 0.3333, 1.0, 0.1218], ["N", 0.1667, 0.1667, 0.1218], ["N", 0.3333, 0.5, 0.1218], ["N", 0.5, 0.8333, 0.1218], ["N", 0.5, 0.3333, 0.1218], ["N", 0.6667, 0.6667, 0.1218], ["N", 0.8333, 1.0, 0.1218], ["N", 0.6667, 0.1667, 0.1218], ["N", 0.8333, 0.5, 0.1218], ["N", 0.0, 0.8333, 0.1218], ["N", 1.0, 0.3333, 0.1218], ["Ga", 0.1667, 0.6667, 0.1627], ["Ga", 0.3333, 1.0, 0.1627], ["Ga", 0.1667, 0.1667, 0.1627], ["Ga", 0.3333, 0.5, 0.1627], ["Ga", 0.5, 0.8333, 0.1627], ["Ga", 0.5, 0.3333, 0.1627], ["Ga", 0.6667, 0.6667, 0.1627], ["Ga", 0.8333, 1.0, 0.1627], ["Ga", 0.6667, 0.1667, 0.1627], ["Ga", 0.8333, 0.5, 0.1627], ["Ga", 0.0, 0.8333, 0.1627], ["Ga", 1.0, 0.3333, 0.1627], ["N", 0.0, 0.5, 0.1761], ["N", 0.1667, 0.8333, 0.1761], ["N", 0.0, 0.0, 0.1761], ["N", 0.1667, 0.3333, 0.1761], ["N", 0.3333, 0.6667, 0.1761], ["N", 0.3333, 0.1667, 0.1761], ["N", 0.5, 0.5, 0.1761], ["N", 0.6667, 0.8333, 0.1761], ["N", 0.5, 0.0, 0.1761], ["N", 0.6667, 0.3333, 0.1761], ["N", 0.8333, 0.6667, 0.1761], ["N", 0.8333, 0.1667, 0.1761], ["Ga", 0.0, 0.5, 0.2169], ["Ga", 0.1667, 0.8333, 0.2169], ["Ga", 0.0, 0.0, 0.2169], ["Ga", 0.1667, 0.3333, 0.2169], ["Ga", 0.3333, 0.6667, 0.2169], ["Ga", 0.3333, 0.1667, 0.2169], ["Ga", 0.5, 0.5, 0.2169], ["Ga", 0.6667, 0.8333, 0.2169], ["Ga", 0.5, 0.0, 0.2169], ["Ga", 0.6667, 0.3333, 0.2169], ["Ga", 0.8333, 0.6667, 0.2169], ["Ga", 0.8333, 0.1667, 0.2169], ["N", 0.1667, 0.6667, 0.2303], ["N", 0.3333, 1.0, 0.2303], ["N", 0.1667, 0.1667, 0.2303], ["N", 0.3333, 0.5, 0.2303], ["N", 0.5, 0.8333, 0.2303], ["N", 0.5, 0.3333, 0.2303], ["N", 0.6667, 0.6667, 0.2303], ["N", 0.8333, 1.0, 0.2303], ["N", 0.6667, 0.1667, 0.2303], ["N", 0.8333, 0.5, 0.2303], ["N", 0.0, 0.8333, 0.2303], ["N", 1.0, 0.3333, 0.2303], ["H", 0.3333, 1.0, 0.2516], ["H", 0.1667, 0.1667, 0.2516], ["H", 0.3333, 0.5, 0.2516], ["H", 0.5, 0.8333, 0.2516], ["H", 0.6667, 0.6667, 0.2516], ["H", 0.6667, 0.1667, 0.2516], ["H", 0.8333, 0.5, 0.2516], ["H", 0.0, 0.8333, 0.2516], ["H", 1.0, 0.3333, 0.2516], ["B", 0.4885, 0.8304, 0.6242], ["O", 0.0334, 0.4913, 0.8621], ["Mg", 0.5372, 0.5043, 0.6931], ["Mg", 0.0267, 0.6462, 0.8436], ["O", 0.3007, 0.0447, 0.7902], ["B", 0.9085, 0.5855, 0.9465], ["O", 0.629, 0.0232, 0.6717], ["O", 0.9673, 0.4497, 0.7587], ["O", 0.6076, 0.8206, 0.6224], ["Mg", 0.7524, 0.3102, 0.7617], ["O", 0.2037, 0.3335, 0.9609], ["Mg", 0.5522, 0.9934, 0.8463], ["Mg", 0.8361, 0.3172, 0.9417], ["O", 0.8943, 0.5541, 0.9185], ["B", 0.7646, 0.7496, 0.6955], ["O", 0.0121, 0.775, 0.8705], ["O", 0.6374, 0.1245, 0.7774], ["O", 0.013, 0.6679, 0.6704], ["O", 0.0661, 0.769, 0.7172], ["O", 0.1935, 0.5641, 0.7173], ["O", 0.0176, 0.0054, 0.9599], ["O", 0.6815, 0.9336, 0.7191], ["O", 0.0047, 0.2359, 0.7137], ["Mg", 0.7085, 0.3627, 0.6978], ["O", 0.6246, 0.5727, 0.8755], ["B", 0.7363, 0.9433, 0.855], ["O", 0.5333, 0.6716, 0.9087], ["O", 0.8773, 0.0281, 0.8627], ["B", 0.4125, 0.0694, 0.8954], ["O", 0.7291, 0.474, 0.77], ["Mg", 0.2613, 0.1337, 0.758], ["O", 0.9914, 0.293, 0.8235], ["Mg", 0.3767, 0.1963, 0.696], ["O", 0.8511, 0.1697, 0.9648], ["O", 0.8979, 0.8374, 0.6874], ["Mg", 0.9995, 0.1763, 0.9402], ["Mg", 0.6899, 0.178, 0.644], ["O", 0.4401, 0.8647, 0.816], ["B", 0.3323, 0.3347, 0.9601], ["Mg", 0.8268, 0.6205, 0.8812], ["B", 0.9911, 0.6599, 0.6988], ["O", 0.4857, 0.6744, 0.7652], ["O", 0.3568, 0.7056, 0.6246], ["Mg", 0.3051, 0.6543, 0.7529], ["Mg", 0.311, 0.0078, 0.6449], ["Mg", 0.7774, 0.1103, 0.8897], ["Mg", 0.0088, 0.3501, 0.6491], ["O", 0.7638, 0.2401, 0.7241], ["B", 0.9184, 0.0946, 0.6361], ["Mg", 0.8072, 0.1239, 0.6953], ["Mg", 0.6095, 0.7868, 0.7997], ["O", 0.7018, 0.1917, 0.856], ["Mg", 0.5033, 0.6565, 0.9479], ["O", 0.9585, 0.1439, 0.6621], ["Mg", 0.7216, 0.0525, 0.752], ["O", 0.3976, 0.6074, 0.69], ["Mg", 0.958, 0.9457, 0.7766], ["Mg", 0.8689, 0.3547, 0.8405], ["Mg", 0.4441, 0.9895, 0.7832], ["O", 0.3711, 0.3244, 0.7726], ["O", 0.3598, 0.3351, 0.6705], ["O", 0.6756, 0.3212, 0.9618], ["O", 0.8585, 0.665, 0.9596], ["Mg", 0.7504, 0.574, 0.8058], ["Mg", 0.3324, 0.483, 0.649], ["B", 0.0283, 0.191, 0.7378], ["Mg", 0.182, 0.1816, 0.6494], ["O", 0.6658, 0.32, 0.6232], ["Mg", 0.1676, 0.8379, 0.7872], ["Mg", 0.5497, 0.4129, 0.7533], ["O", 0.29, 0.3945, 0.8208], ["O", 0.4909, 0.9587, 0.6224], ["O", 0.5054, 0.9851, 0.9602], ["Mg", 0.0785, 0.9643, 0.7068], ["B", 0.0589, 0.4085, 0.7655], ["O", 0.7199, 0.675, 0.7205], ["O", 0.8365, 0.326, 0.6696], ["O", 0.1689, 0.8347, 0.626], ["Mg", 0.5071, 0.339, 0.6422], ["Mg", 0.9443, 0.949, 0.8901], ["O", 0.3317, 0.2083, 0.9609], ["B", 0.2562, 0.5618, 0.6932], ["O", 0.1522, 0.0601, 0.8985], ["O", 0.7677, 0.9136, 0.773], ["Mg", 0.5508, 0.8211, 0.6892], ["O", 0.3271, 0.6649, 0.8465], ["Mg", 0.9047, 0.6241, 0.7497], ["Mg", 0.6946, 0.0111, 0.9436], ["Mg", 0.8374, 0.8487, 0.942], ["Mg", 0.1924, 0.9152, 0.8803], ["O", 0.002, 0.4994, 0.6244], ["O", 0.3036, 0.8276, 0.7592], ["O", 0.8387, 0.1452, 0.6223], ["O", 0.2379, 0.6502, 0.9132], ["O", 0.4006, 0.8924, 0.6899], ["O", 0.9666, 0.7691, 0.7795], ["Mg", 0.6606, 0.7823, 0.7434], ["O", 0.585, 0.5976, 0.8121], ["O", 0.4843, 0.1257, 0.6708], ["Mg", 0.1297, 0.2945, 0.7973], ["B", 0.3184, 0.7549, 0.8279], ["O", 0.1687, 0.0167, 0.6689], ["Mg", 0.968, 0.402, 0.7149], ["O", 0.974, 0.0184, 0.6237], ["Mg", 0.9168, 0.0921, 0.8232], ["O", 0.0776, 0.0978, 0.8036], ["Mg", 0.1895, 0.0161, 0.9399], ["O", 0.1898, 0.4844, 0.7758], ["O", 0.6931, 0.1563, 0.9193], ["O", 0.717, 0.9309, 0.827], ["Mg", 0.3625, 0.6284, 0.886], ["Mg", 0.464, 0.4781, 0.8459], ["O", 0.0537, 0.0813, 0.7417], ["B", 0.6423, 0.6659, 0.8961], ["O", 0.3005, 0.4291, 0.8775], ["Mg", 0.3176, 0.8172, 0.9408], ["O", 0.4965, 0.5047, 0.6244], ["Mg", 0.4032, 0.5036, 0.7892], ["O", 0.1781, 0.5138, 0.6684], ["O", 0.9777, 0.5253, 0.9618], ["O", 0.6334, 0.9177, 0.8734], ["O", 0.892, 0.5358, 0.7112], ["O", 0.2734, 0.0539, 0.7235], ["O", 0.4759, 0.21, 0.9012], ["Mg", 0.5667, 0.2527, 0.8628], ["Mg", 0.3033, 0.2533, 0.8821], ["O", 0.6697, 0.8249, 0.9621], ["O", 0.6674, 0.4796, 0.6665], ["Mg", 0.6715, 0.6441, 0.6424], ["Mg", 0.1721, 0.439, 0.8467], ["Mg", 0.1562, 0.6618, 0.6445], ["O", 0.4039, 0.0195, 0.8687], ["O", 0.1851, 0.8574, 0.9608], ["O", 0.7827, 0.7512, 0.9048], ["O", 0.3373, 0.1718, 0.6237], ["O", 0.5369, 0.3521, 0.7161], ["O", 0.8215, 0.5166, 0.8382], ["O", 0.1673, 0.3357, 0.6262], ["O", 0.6556, 0.7227, 0.6769], ["Mg", 0.8372, 0.4962, 0.6466], ["B", 0.5044, 0.0156, 0.6789], ["Mg", 0.0048, 0.8367, 0.6515], ["O", 0.4189, 0.2752, 0.8478], ["Mg", 0.0433, 0.5187, 0.9008], ["Mg", 0.2735, 0.878, 0.7219], ["O", 0.3378, 0.6585, 0.9631], ["O", 0.0166, 0.2599, 0.7624], ["O", 0.8466, 0.6822, 0.6254], ["O", 0.1918, 0.7445, 0.8207], ["Mg", 0.3057, 0.2046, 0.8127], ["O", 0.333, 0.9756, 0.9159], ["Mg", 0.1807, 0.5012, 0.9425], ["O", 0.0162, 0.3546, 0.9234], ["O", 0.4538, 0.4626, 0.9626], ["O", 0.8555, 0.018, 0.9189], ["Mg", 0.5441, 0.1669, 0.9386]]}, "definitions": "The barrier for holes is the channel's valence edge less the insulator's, and that for electrons is the insulator's conduction edge less the channel's. By our own rule, the glass's valence edge passes over one filled level for every 20 anions, which in oxides usually puts it 0.2 to 0.7 eV under the highest, and with nitrogen can put it further. Its conduction edge passes over up to as many empty levels that are spread over fewer than ten atoms.", "run_times": ["r²SCAN and HSE06 on the channel's crystal (4 atoms): 11 s on 16 vCPUs (Intel Xeon).", "melt, quench and vibrations of the glass with PET-MAD, 6 runs (126 atoms): 6,034 to 6,308 s each on 4 vCPUs (AMD EPYC).", "r²SCAN relaxation of the glass in the DFT code, 6 runs (126 atoms): 166 to 426 s each on 16 vCPUs (AMD EPYC).", "levels of the glass in the DFT code, once with HSE06 and twice with dielectric-dependent PBE0, 6 runs (126 atoms): 263 to 606 s each on 16 vCPUs (AMD EPYC, Intel Xeon).", "melt and quench of the insulator on the channel with PET-MAD, 10 runs (324 atoms): 1,649 to 8,373 s each on 16 vCPUs (AMD EPYC).", "r²SCAN relaxation of the stack in the DFT code, 10 runs (414 atoms): 363 to 1,148 s each on 16 vCPUs (AMD EPYC, Intel Xeon)."]}